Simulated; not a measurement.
{"material": "amorphous As₁₃P₉Se₇₈", "family": "selector and phase-change alloys", "design": {"base": "Se", "second": "P", "second_percent": 9, "third": "As", "third_percent": 13, "fourth": null, "fourth_percent": 0}, "nominal_atomic_percent": {"As": 13.0, "P": 9.0, "Se": 78.0}, "method": "One cell of this glass, which learned potentials quenched from the melt and DFT then relaxed. One cell's values scatter about the glass's. The melts were cooled under a load, which was chosen to bring six trial glasses near their measured densities. So fast a quench leaves more disorder than a real glass has, and the composition may really crystallise or unmix. VASP then calculated the cells in r²SCAN+rVV10 at one k-point, without spin. A cell counts as relaxed if no force is over 0.15 eV/Å. A learned potential proposes how the ions follow a strain or a field, and directions in which it slides are pinned. That can leave one cell's modulus a fifth too high. The moduli are Voigt's averages, an upper bound. Neighbours are counted within 0.4 Å of the sum of their covalent radii but not across four-membered rings, and their means are over the atoms. The mean bond length averages each kind of bond's median. The formation energy is from the elements' crystals and molecules, whose runs had their own cutoff and k-meshes, with no correction. The electrons' responses are plain r²SCAN's. The spectrum is of independent electrons on a finer mesh, with the empty bands raised by HSE06's shift. Tauc's line is fitted where α is 100,000 to 400,000 per cm. The index is at 1550 nm, from that spectrum alone. The index leaves out the defects' absorption, below the Tauc gap or under 0.25 eV in r²SCAN. A nearly gapless cell's index can be a fifth from the others'.", "check_against_measurements": {"summary": "Against measurements on chalcogenide films and glasses, this method's mean error, and its root-mean-square error in a change, were: density 3% low and 4% (32 cases, and 1 with no value); Young's modulus 14% low and 20% (32 cases); index 7% high and 11% (18 cases); dielectric constant κ 4% high and 24% (8 cases, and 2 with no value); Tauc gap 22% low and 29% (27 cases). Over amorphous materials of all sorts, they were 1% high and 2% for 50 bond lengths, and 1% high and 13% for 53 coordination numbers. Between like materials the Tauc gap did no better than predicting no change. There were too few cases to judge dielectric constant κ. No formation energy or thermal conductivity was compared.", "properties": {"density": {"bar": "met", "least_change_taken_as_resolved": "10%"}, "Young's modulus": {"bar": "missed, with an error in a change of 20%, against a bar of 13% and 44% for predicting no change", "least_change_taken_as_resolved": "22%"}, "refractive index": {"bar": "missed, with an error in a change of 11%, against a bar of 3.5% and 22% for predicting no change", "least_change_taken_as_resolved": "13%"}, "mean bond length": {"bar": "missed, with an error in a change of 2.7% among films, against a bar of 2% and 22% for predicting no change", "least_change_taken_as_resolved": "4%"}, "mean coordination number": {"bar": "missed, with an error in a change of 13% (15% among films), against a bar of 10% and 69% for predicting no change", "least_change_taken_as_resolved": "17%"}}, "failed": {"Tauc gap, between like materials": "an error in a change of 29%, against a bar of 9% and 24% for predicting no change"}}, "atoms_in_the_cell": {"As": 13, "P": 9, "Se": 78}, "density_g_per_cm3": 4.039, "youngs_modulus_gpa": 8.492, "mean_coordination": 2.24, "mean_bond_length_angstrom": 2.363, "formation_energy_ev_per_atom": 0.037, "refractive_index": 2.714, "tauc_gap_ev": 1.505, "bulk_modulus_gpa": 9.66, "shear_modulus_gpa": 3.137, "hse06_gap_between_levels_at_gamma_ev": 1.375, "failures": ["It gave no response to a field. The electrons didn't reach self-consistency."], "structure_from_the_learned_potential": {"cubic_cell_side_angstrom": 14.405, "positions_angstrom": {"As": [[11.579, 13.465, 6.263], [2.508, 1.383, 8.995], [1.876, 13.507, 6.21], [6.043, 9.697, 13.296], [6.105, 1.501, 8.931], [3.404, 3.682, 4.67], [9.596, 8.208, 6.136], [2.147, 11.655, 9.345], [1.588, 7.905, 0.513], [9.705, 12.896, 2.899], [10.203, 1.3, 12.734], [5.926, 3.835, 2.209], [13.023, 11.265, 3.567]], "P": [[6.646, 11.86, 1.759], [9.187, 7.616, 10.168], [8.162, 6.056, 3.726], [11.336, 5.584, 7.04], [0.494, 0.028, 1.881], [9.657, 14.316, 8.579], [5.581, 7.128, 8.489], [6.637, 3.208, 5.772], [12.105, 6.865, 8.661]], "Se": [[11.501, 3.504, 7.879], [5.021, 9.362, 8.273], [9.326, 2.173, 1.606], [3.837, 7.65, 3.374], [2.638, 0.301, 2.554], [11.37, 11.48, 1.784], [12.835, 8.233, 1.912], [10.739, 0.72, 2.851], [14.274, 6.279, 8.758], [13.583, 2.226, 12.215], [0.798, 2.468, 6.655], [8.503, 3.974, 4.585], [5.802, 6.871, 10.787], [2.896, 9.701, 4.374], [12.661, 7.118, 14.214], [10.662, 3.052, 14.323], [13.829, 5.168, 0.266], [7.208, 9.753, 2.254], [3.479, 0.407, 0.24], [10.703, 12.191, 12.531], [11.158, 6.568, 10.732], [0.311, 12.312, 10.769], [5.972, 1.369, 5.004], [12.675, 3.73, 4.288], [7.452, 1.73, 10.935], [1.757, 9.272, 9.396], [1.033, 11.435, 7.064], [2.188, 0.236, 11.148], [3.196, 11.39, 2.898], [0.362, 2.571, 4.339], [0.393, 5.796, 11.034], [11.367, 2.463, 5.696], [2.881, 8.576, 11.327], [1.603, 5.719, 13.879], [7.538, 3.18, 7.85], [7.856, 13.003, 9.13], [10.646, 8.689, 2.535], [2.783, 7.096, 6.425], [1.013, 10.981, 1.576], [11.558, 2.069, 10.926], [5.679, 1.055, 0.439], [7.269, 10.436, 11.327], [1.833, 9.598, 13.206], [7.633, 13.775, 11.331], [1.693, 5.292, 5.398], [10.338, 6.278, 3.307], [5.353, 11.82, 14.297], [3.582, 4.312, 2.347], [8.098, 9.219, 0.125], [11.454, 11.215, 5.43], [13.308, 10.349, 10.778], [3.696, 14.133, 7.731], [6.529, 10.19, 6.674], [8.702, 9.975, 7.55], [6.932, 6.044, 1.85], [9.233, 14.163, 6.34], [4.421, 13.87, 11.427], [8.361, 13.055, 0.921], [11.872, 8.833, 7.821], [0.665, 3.439, 10.936], [5.946, 3.336, 14.274], [11.485, 12.94, 8.615], [0.076, 0.299, 7.257], [9.192, 6.201, 7.409], [5.793, 12.614, 3.576], [9.321, 9.328, 11.767], [0.57, 12.856, 0.263], [5.234, 4.955, 5.623], [3.894, 8.17, 1.131], [11.606, 14.039, 13.766], [3.479, 6.234, 8.528], [12.449, 10.658, 12.887], [13.809, 13.608, 3.763], [4.284, 2.897, 9.595], [13.985, 1.753, 1.085], [7.911, 5.873, 11.003], [4.187, 11.541, 11.398], [7.335, 7.703, 4.982]]}}, "structure_relaxed_by_dft": {"cubic_cell_side_angstrom": 14.498, "positions_angstrom": {"As": [[11.543, 14.051, 6.026], [2.438, 1.161, 9.043], [1.965, 13.095, 6.364], [6.207, 9.771, 13.435], [6.088, 1.579, 8.891], [3.299, 3.775, 4.748], [9.602, 8.224, 6.06], [2.218, 11.761, 9.761], [1.81, 7.939, 0.743], [9.908, 12.966, 2.905], [9.96, 1.295, 12.982], [5.786, 3.865, 2.265], [13.149, 11.417, 3.736]], "P": [[6.893, 11.994, 1.736], [9.146, 7.768, 10.174], [8.199, 5.967, 3.727], [11.504, 5.725, 7.069], [0.538, 14.358, 1.79], [9.462, 0.456, 8.359], [5.496, 7.164, 8.467], [6.49, 3.368, 5.943], [12.095, 7.024, 8.755]], "Se": [[11.723, 3.602, 7.79], [4.986, 9.412, 8.255], [9.583, 2.208, 1.808], [3.93, 7.739, 3.647], [2.638, 0.283, 2.551], [11.603, 11.581, 1.88], [12.992, 7.959, 1.924], [11.053, 0.684, 2.855], [14.307, 6.685, 9.134], [13.21, 1.816, 11.65], [0.808, 2.144, 6.559], [8.342, 3.859, 4.615], [5.735, 6.886, 10.742], [3.211, 9.931, 4.621], [12.853, 6.798, 14.312], [10.792, 2.999, 14.472], [14.372, 5.092, 0.261], [7.429, 9.876, 2.244], [3.548, 0.31, 0.284], [10.717, 12.299, 12.34], [11.066, 6.641, 10.755], [0.405, 12.309, 11.256], [5.71, 1.487, 5.447], [12.99, 3.837, 4.204], [7.309, 1.813, 11.012], [2.002, 9.348, 9.802], [0.903, 11.3, 7.498], [2.326, 0.308, 11.329], [3.523, 11.456, 2.989], [0.46, 2.448, 4.247], [14.438, 5.389, 11.05], [11.487, 2.735, 5.537], [3.191, 8.77, 11.765], [1.878, 5.981, 13.845], [7.394, 3.465, 8.006], [8.065, 13.259, 9.028], [10.813, 8.344, 2.552], [2.501, 7.184, 6.613], [1.236, 10.946, 1.966], [10.912, 2.095, 10.918], [5.727, 1.003, 0.589], [7.249, 10.516, 11.361], [2.065, 9.725, 13.619], [7.733, 13.952, 11.272], [1.56, 5.32, 5.551], [10.412, 6.048, 3.334], [5.557, 11.929, 14.39], [3.453, 4.389, 2.394], [8.313, 9.332, 0.1], [11.607, 11.655, 5.615], [13.597, 10.298, 11.14], [3.714, 14.015, 7.852], [6.443, 10.136, 6.527], [8.635, 10.017, 7.377], [6.976, 6.013, 1.874], [9.139, 0.034, 6.128], [4.585, 14.068, 11.508], [8.648, 13.104, 0.863], [11.852, 8.977, 7.901], [14.445, 3.124, 10.219], [5.894, 3.269, 14.452], [11.617, 14.213, 8.445], [0.121, 14.437, 7.123], [9.306, 6.18, 7.333], [6.101, 12.809, 3.548], [9.363, 9.439, 11.742], [0.715, 12.601, 0.396], [5.152, 5.122, 5.581], [4.108, 8.262, 1.426], [11.624, 14.148, 13.594], [3.38, 6.302, 8.645], [12.346, 10.729, 13.03], [14.084, 13.725, 3.796], [4.126, 2.866, 9.277], [14.174, 1.44, 0.709], [7.911, 6.005, 10.996], [4.283, 11.712, 11.564], [7.399, 7.688, 4.897]]}}, "run_times": ["melt and quench on a learned NEP in LAMMPS, and an anneal on PET-MAD-S 1.6, 6 runs (100 atoms): 1,221 to 1,345 s each on 4 vCPUs (AMD EPYC).", "r²SCAN+rVV10 relaxation in VASP, 6 runs (100 atoms): 515 to 2,754 s each on 16 vCPUs (AMD EPYC, Intel Xeon).", "r²SCAN response to a field in VASP, with no result, 2 runs: 94 to 6,680 s each on 16 vCPUs (AMD EPYC).", "r²SCAN+rVV10 elastic constants in VASP, 6 runs (100 atoms): 666 to 2,105 s each on 16 vCPUs (AMD EPYC, Intel Xeon).", "HSE06 levels in VASP, 4 runs (100 atoms): 159 to 308 s each on 16 vCPUs (AMD EPYC, Intel Xeon).", "r²SCAN optical spectrum in VASP, 4 runs (100 atoms): 465 to 1,251 s each on 16 vCPUs (AMD EPYC, Intel Xeon).", "r²SCAN response to a field in VASP, 2 runs (100 atoms): 2,261 to 3,206 s each on 16 vCPUs (AMD EPYC).", "r²SCAN+rVV10 force constants in VASP, 2 runs (100 atoms): 680 to 743 s each on 16 vCPUs (AMD EPYC, Intel Xeon)."]}